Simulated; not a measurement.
{"formula": "Cu3Ga3Te4Se2", "space_group": "C2", "property": "point defect", "of": {"defect": "Mg on Cu's site", "site": ["Cu", "4c", 0.0363, 0, 0.2854]}, "method": {"name": "r²SCAN+rVV10 supercell at one k-point, searched from several starting structures in PBEsol, corrected for its size, and set against HSE06's band edges", "program": "VASP 6.6.1, with our DFT code for the band edges and the permittivity, and pydefect 0.10.1 for the correction", "known_error": "Twenty donors' levels were 0.15 eV from measured ones on average, but the seven deeper than 0.1 eV were 0.4 off and the worst 1.4; formation energies were 0.5 eV off for Schottky and Frenkel pairs, nearly all in halides, and a like calculation of neutral oxygen vacancies was 0.8 eV off."}, "notes": ["Charges from +1 to −1 were calculated, in a supercell of 96 atoms whose images lie 11.7 Å apart. There, at one mean-value k-point, away from Γ, VASP relaxed 13 defect structures with PBEsol, and then, with r²SCAN+rVV10, the best at each charge that the defect held. A relaxation stops, often at its first step in the second functional, once it is predicted to gain under 4 meV more in the first or 8 meV in the second, and that gain is counted. One that runs out of steps may have up to 50 meV left. The size correction (after Kumagai and Oba) uses a static permittivity of 12.6 to 13.5 by axis. Of three sites it is on the one that is lowest at a charge of +1, by 0.21 and 0.21 eV in PBEsol. Its other charges were started only there, and on another site its levels may differ.", "Only the nearest neighbours are listed, so longer bonds may be left out.", "The remaining notes are on the crystal's structure and ground state.", "r²SCAN+rVV10 puts Cu's and Ag's filled d levels too high, so such a compound's gap is typically 0.6 to 1.1 eV too narrow, and can close.", "With spin–orbit coupling a gap in r²SCAN+rVV10 is usually too narrow, so it needn't be nearer the real one than the gap without."], "caution": "The crystal's structure or ground state is in some doubt; see the notes after the results.", "structure": {"cell": {"a": 35.382, "b": 5.875, "c": 5.86, "beta": 99.27}, "sites": [["Cu", "4c", 0.0363, 0, 0.2854], ["Cu", "4c", 0.1253, 0.5145, 0.3844], ["Cu", "4c", 0.2057, 0.5201, 0.9399], ["Ga", "4c", 0.0385, 0.498, 0.7887], ["Ga", "4c", 0.1246, 0.9961, 0.865], ["Ga", "4c", 0.2066, 0.9907, 0.4686], ["Te", "4c", 0.0812, 0.2501, 0.5629], ["Te", "4c", 0.0811, 0.7529, 0.0913], ["Te", "4c", 0.1663, 0.2633, 0.1652], ["Te", "4c", 0.2499, 0.2538, 0.7637], ["Se", "2a", 0, 0.2501, 0], ["Se", "2b", 0, 0.7478, 0.5], ["Se", "4c", 0.1649, 0.7494, 0.6637]], "relaxed_in": "r²SCAN+rVV10", "starting_structure": "a calculated one from the Materials Project"}, "values": {"host_band_gap_eV": 1.31, "stable_charges": [1, 0], "transition_levels": [{"charges": "+1/0", "above_valence_band_eV": 1.3, "below_conduction_band_eV": 0.01, "kind": "shallow donor"}], "formation_energy_with_fermi_level_at_valence_band_top_eV": {"+1": 0.13, "0": 1.44, "-1": 2.99}, "formation_energy_with_fermi_level_in_mid_gap_eV": 0.79, "growth_for_these_energies": {"favours_the_defect": "most", "chemical_potentials_from_elements_at_0_K_eV": {"Mg": -2.06, "Cu": 0.0}, "in_equilibrium_with": ["the phases into which the crystal would decompose, in its place", "solid CuGaSe₂ from the Materials Project", "solid GaSe from the Materials Project", "solid MgSe from the Materials Project"]}}, "ground_state": {"method": "r²SCAN+rVV10", "program": "our DFT code", "energy_above_hull_meV_per_atom": 17, "magnetic_order": "none"}, "notes_on_the_results": {"notes": ["Aligned by the mean electrostatic potential, HSE06's valence-band top lies 0.45 eV below r²SCAN+rVV10's, and its conduction-band bottom 0.22 eV above r²SCAN+rVV10's, whose gap is 0.64 eV with the supercell's settings. These values leave out spin–orbit coupling, which narrows the ground state's gap by 0.13 eV. Unless it is said below, a deep level stays put while those edges move, so its depth changes by that edge's shift.", "The level (+1/0) is shallow: no deeper state of its electron was found by a search that began in PBEsol, and a hydrogen-like model with a calculated band mass of 0.11 free-electron masses binds it by under 0.01 eV. No negative state was found to be stable in the gap (though the crossing (+1/−1) lies only 0.12 eV inside the conduction band).", "At a charge of +1, it has 2 Se at 2.56 Å and 2 Te at 2.73 Å, where Cu had 2 Se at 2.44 Å and 2 Te at 2.55 Å.", "At a charge of −1 it or the atoms near it can rearrange, but the best such structure that was found misses being stable by 0.25 eV where it comes nearest: it has 2 Se at 2.54 to 2.64 Å, 2 Te at 2.76 to 2.90 Å and 1 Ga at 2.80 Å, where Cu had 2 Se at 2.44 Å and 2 Te at 2.55 Å, and lies 0.5 Å off the site, and one Ga atom has moved 0.8 Å towards the defect's site.", "These energies put the crystal 17 meV per atom above its competing phases of other formulas, which is within the functional's error, so it is taken as level with them, which narrows the chemical potentials' range or fixes them.", "At a charge of −1 the extra electrons spread widely from each of the search's usual starting structures that settled in PBEsol, whose conduction band lies too low. So four distorted starting structures were relaxed again at a k-point where that band lies 0.34 eV higher. The lowest structure that kept those electrons localised was relaxed in r²SCAN+rVV10 at the usual k-point, and kept them there too.", "The remaining notes are on the crystal's structure and ground state.", "The ground state's band edges weren't searched for again with spin–orbit coupling, so its gap with that may be too wide."]}, "run_times": {"this_property": ["Our DFT code, r²SCAN single point (24 atoms, 20 k-points): 29 s on 4 vCPUs (AMD EPYC 9R45).", "Our DFT code, r²SCAN single point (24 atoms, 80 k-points): 26 s on 16 vCPUs (AMD EPYC).", "Our DFT code, r²SCAN single point with band energies, 3 runs (24 atoms): from 54 s (35 k-points, bands at 4 k-points) to 5.1 min (42 k-points, bands at 62 k-points) on 4 vCPUs (Intel Xeon), summing to 7.1 min.", "Our DFT code, HSE06 single point with band energies (24 atoms, 25 k-points, bands at 1 k-point): 7.7 min on 32 vCPUs (Intel Xeon).", "Our DFT code, r²SCAN DFPT Γ-point phonons, permittivity and Born charges with their ground state (24 atoms, 80 k-points, further k-points of its own for the field's response): 12 min on 16 vCPUs (AMD EPYC).", "pydefect, finite-size charge corrections, 14 runs: 2 to 5 s each on 4 vCPUs, summing to 38 s.", "Its runs, timed or not, include those on the perfect crystal, and any on an element, but not those behind its hull of competing phases."]}}